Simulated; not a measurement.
{"formula": "Sc6ZrSn", "space_group": "P4/mmm", "property": "a calculation that gave no result", "of": {"calculation": "magnetocrystalline anisotropy", "settings": {"functional": "r2SCAN", "self-consistent": false}}, "method": {"name": "magnetocrystalline anisotropy, for the crystal as relaxed in r²SCAN", "program": "dft"}, "caution": "The crystal's structure or ground state is in some doubt; see the notes after the results.", "structure": {"cell": {"a": 6.537, "c": 4.468}, "sites": [["Sc", "2e", 0, 0.5, 0.5], ["Sc", "4j", 0.2446, 0.2446, 0], ["Zr", "1b", 0, 0, 0.5], ["Sn", "1d", 0.5, 0.5, 0.5]], "relaxed_in": "r²SCAN", "starting_structure": "a calculated one from the Alexandria database"}, "ground_state": {"method": "r²SCAN", "program": "dft", "energy_above_hull_meV_per_atom": 95, "magnetic_order": "antiferromagnetic"}, "notes_on_the_results": {"notes": ["The anisotropy is not settled, since the spins' response to spin–orbit coupling could not be solved.", "The remaining notes are on the crystal's structure and ground state.", "DFT often gives a metal weak moments that the real one lacks, so this one's may not be real.", "In its magnetic order, a distortion strains the crystal by up to 2.5% and shifts atoms by up to 0.03 Å, which is averaged out in the structure that is given."]}, "run_times": {"this_calculation": ["r²SCAN single point with force-theorem magnetic anisotropy, stopped by an error (8 atoms, 216 k-points, spin-polarised): 4.0 min on 16 vCPUs (Intel Xeon)."]}}